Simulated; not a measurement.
{"series": "The (32-53) twin boundary in hcp crystals", "what_changes": "the crystal", "about": "These values are gathered from the members' own records, and the series may have further members that aren't given here. A pair of members is compared in the methods that have both. The methods disagree on it if two put it in opposite orders, each by more than any stated margin, and it's otherwise too close to tell if one is within that margin. Signs are counted likewise. A percentage is null where the mean size is within the margin. Agreement between methods doesn't show that they're right.", "quantities": [{"quantity": "the boundary's energy, in J/m²", "methods_and_checks": [{"for": ["Co"], "about": "DFT at 0 K in the DFT code, on the lowest form that a search with potentials found, but for any that was set aside. The parted faces keep the boundary's repeat, with no larger reconstruction, and may keep part of the boundary. This sort missed its lab check, of clean boundaries in metals. The median of three of our higher-energy boundaries stood for a polycrystal. The energies were measured hot, and ours are at 0 K. Works of separation are unchecked."}, {"for": ["Ru", "Zr"], "about": "DFT at 0 K in the DFT code, on the lowest form that a search with potentials found, but for any that was set aside. r²SCAN relaxed it, and PBEsol and RPBE are single points, scaled to their own bulk volumes. The parted faces keep the boundary's repeat, with no larger reconstruction, and may keep part of the boundary. This sort missed its lab check, of clean boundaries in metals. The median of three of our higher-energy boundaries stood for a polycrystal. The energies were measured hot, and ours are at 0 K. Works of separation are unchecked."}], "members": [{"member": "Co"}, {"member": "Ru", "r²SCAN": 2.134, "PBEsol": 2.247, "RPBE": 1.938}, {"member": "Zr", "note": "In our r²SCAN single points the ω phase lies about 15 meV an atom below hcp, so an ω-like core would be favoured. Few or none of the search's random starts led straight to this form, so a lower one may well exist. A lower candidate was set aside, since its grains had distorted to their middles or its relaxation hadn't ended. The grains are distorted even in their middles (an atom's neighbours lie up to 0.18 Å from their places), so the two boundaries interact. ", "r²SCAN": 0.631, "PBEsol": 0.575, "RPBE": 0.596}]}, {"quantity": "the work of separation, in J/m²", "methods_and_checks": [{"for": ["Co"], "about": "DFT at 0 K in the DFT code, on the lowest form that a search with potentials found, but for any that was set aside. The parted faces keep the boundary's repeat, with no larger reconstruction, and may keep part of the boundary. This sort missed its lab check, of clean boundaries in metals. The median of three of our higher-energy boundaries stood for a polycrystal. The energies were measured hot, and ours are at 0 K. Works of separation are unchecked."}, {"for": ["Ru", "Zr"], "about": "DFT at 0 K in the DFT code, on the lowest form that a search with potentials found, but for any that was set aside. r²SCAN relaxed it, and PBEsol and RPBE are single points, scaled to their own bulk volumes. The parted faces keep the boundary's repeat, with no larger reconstruction, and may keep part of the boundary. This sort missed its lab check, of clean boundaries in metals. The median of three of our higher-energy boundaries stood for a polycrystal. The energies were measured hot, and ours are at 0 K. Works of separation are unchecked."}], "members": [{"member": "Co"}, {"member": "Ru", "r²SCAN": 4.93, "PBEsol": 5.32, "RPBE": 4.12}, {"member": "Zr", "note": "In our r²SCAN single points the ω phase lies about 15 meV an atom below hcp, so an ω-like core would be favoured. Few or none of the search's random starts led straight to this form, so a lower one may well exist. A lower candidate was set aside, since its grains had distorted to their middles or its relaxation hadn't ended. The grains are distorted even in their middles (an atom's neighbours lie up to 0.18 Å from their places), so the two boundaries interact. ", "r²SCAN": 3.04, "PBEsol": 3.23, "RPBE": 2.62}]}, {"quantity": "the excess volume, in Å³/Å²", "methods_and_checks": [{"for": ["Co"], "about": "DFT at 0 K in the DFT code, on the lowest form that a search with potentials found, but for any that was set aside. The parted faces keep the boundary's repeat, with no larger reconstruction, and may keep part of the boundary. This sort missed its lab check, of clean boundaries in metals. The median of three of our higher-energy boundaries stood for a polycrystal. The energies were measured hot, and ours are at 0 K. Works of separation are unchecked."}, {"for": ["Ru", "Zr"], "about": "DFT at 0 K in the DFT code, on the lowest form that a search with potentials found, but for any that was set aside. r²SCAN relaxed it, and PBEsol and RPBE are single points, scaled to their own bulk volumes. The parted faces keep the boundary's repeat, with no larger reconstruction, and may keep part of the boundary. This sort missed its lab check, of clean boundaries in metals. The median of three of our higher-energy boundaries stood for a polycrystal. The energies were measured hot, and ours are at 0 K. Works of separation are unchecked."}], "members": [{"member": "Co"}, {"member": "Ru", "r²SCAN": 0.25}, {"member": "Zr", "note": "In our r²SCAN single points the ω phase lies about 15 meV an atom below hcp, so an ω-like core would be favoured. Few or none of the search's random starts led straight to this form, so a lower one may well exist. A lower candidate was set aside, since its grains had distorted to their middles or its relaxation hadn't ended. The grains are distorted even in their middles (an atom's neighbours lie up to 0.18 Å from their places), so the two boundaries interact. ", "r²SCAN": 0.0}]}]}